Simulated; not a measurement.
{"formula": "Ti8O15", "space_group": "P-1", "property": "surface energy and band edges", "of": {"face": "(0 0 1)", "termination": "O, with Ti2O at 0.99 Å beneath it as cut"}, "method": {"name": "r²SCAN+U (U = 1.4 eV on Ti) on a slab, with HSE06 for the band edges that are marked so", "program": "dft", "known_error": "Magnets with a gap are untested, and on ten faces of other crystals ionisation energies were on average 0.8 eV too low in r²SCAN and 0.4 eV off in HSE06, and up to 1.7 and 1.1 too low. No slab in those tests had a U."}, "notes": ["Those differ slightly, which adds to the error of any difference between the runs, and can by itself fail a check.", "The slab was started in the crystal's magnetic order, and no other was tried at the face.", "The moments are sizes, for each element's outermost atoms, however deep those lie. Each is within a sphere whose radius is about 0.4 of its atom's shortest bond, so a change in that bond at the face changes the value by that alone.", "The cut isn't flat, but goes round some atoms.", "The cut breaks 26.6 Ti–O (2.01 to 2.24 Å) bonds per nm², for the two new faces together.", "With a U, the d or f electrons at a face may have several states, and no other was sought.", "The slab is bare and stoichiometric. A learned potential (PET-OMat) chose its cut and starting positions, from which r²SCAN+U relaxed it, with its middle held. A reconstruction may have been missed.", "The remaining notes are on the crystal's structure and ground state.", "r²SCAN+U can choose the wrong magnetic order, or give one to a crystal that really has none.", "A U can give moments to a compound with one d electron that really has none, as it does the metal SrVO₃, and VO₂, whose ions really pair."], "caution": "Some of these results are doubtful; see the notes after them.", "structure": {"cell": {"a": 5.562, "b": 7.135, "c": 13.422, "alpha": 100.69, "beta": 96.26, "gamma": 108.39}, "sites": [["Ti", "2i", 0.0088, 0.3121, 0.3084], ["Ti", "2i", 0.0313, 0.8199, 0.3134], ["Ti", "2i", 0.2697, 0.2775, 0.9519], ["Ti", "2i", 0.274, 0.7748, 0.9489], ["Ti", "2i", 0.327, 0.3924, 0.5628], ["Ti", "2i", 0.3278, 0.894, 0.5682], ["Ti", "2i", 0.3577, 0.5361, 0.1819], ["Ti", "2i", 0.3593, 0.0328, 0.1759], ["O", "2i", 0.0021, 0.6453, 0.8376], ["O", "2i", 0.0482, 0.2802, 0.4455], ["O", "2i", 0.068, 0.858, 0.0514], ["O", "2i", 0.085, 0.4452, 0.653], ["O", "2i", 0.1064, 0.0654, 0.2573], ["O", "2i", 0.2319, 0.1416, 0.611], ["O", "2i", 0.2663, 0.7671, 0.218], ["O", "2i", 0.2829, 0.326, 0.8216], ["O", "2i", 0.3001, 0.9299, 0.4219], ["O", "2i", 0.3073, 0.5495, 0.0258], ["O", "2i", 0.3506, 0.8553, 0.7173], ["O", "2i", 0.3788, 0.4815, 0.3124], ["O", "2i", 0.409, 0.2627, 0.1074], ["O", "2i", 0.4217, 0.0587, 0.9218], ["O", "2i", 0.4292, 0.6519, 0.524]], "relaxed_in": "r²SCAN+U (U = 1.4 eV on Ti)", "starting_structure": "a measured one from the Crystallography Open Database", "slab": {"atoms": 92, "thickness_A": 26.0, "surface_cell": {"a": 5.56, "b": 7.13, "gamma": 108.4}}}, "values": {"surface_energy_J_per_m2": 1.31, "ionisation_energy_eV": 4.33, "electron_affinity_eV": 3.72, "ionisation_energy_hse06_eV": 4.67, "electron_affinity_hse06_eV": 3.43, "gap_at_face_eV": 0.61, "tensile_surface_stress_averaged_over_directions_N_per_m": 1.5, "outer_atoms_move_out_from_slab_middle_A": {"O": -0.19}, "moment_within_spheres_of_topmost_atoms_μB": {"Ti": {"least": 0.01, "greatest": 0.61}}, "their_moment_within_spheres_in_the_crystal_μB": {"Ti": {"least": 0.01, "greatest": 0.51}}}, "ground_state": {"method": "r²SCAN+U", "program": "dft", "energy_above_hull_meV_per_atom": 5, "magnetic_order": "antiferromagnetic", "kind_of_order_is_decided_in_this_method": false}, "notes_on_the_results": {"notes": ["The surface stress isn't converged with thickness: a thinner slab gives 1.2 N/m.", "Another cut of this face, which the learned potential puts about as low or lower, wasn't calculated to the end or failed a check.", "The remaining notes are on the crystal's structure and ground state.", "Against the structure on which the magnetic orders were first compared, the lowest one's relaxation shifts atoms by up to 0.10 Å."]}, "run_times": {"this_property": ["The learned potential PET-OMat, first guess at the structure, which DFT may not use (46 atoms): 13 s on 4 vCPUs (AMD EPYC).", "The learned potential PET-OMat, screening and relaxations of candidate slabs, 5 runs: from 8 s (at most 96 atoms) to 8.9 min (at most 200 atoms, 7 faces) on 16 vCPUs (Intel Xeon), summing to 26 min.", "r²SCAN+U relaxation in a fixed cell, 6 runs (spin-polarised, cell with vacuum): from 2.7 min (46 atoms, 16 k-points, 8 steps) to 25 min (184 atoms, 4 k-points, 10 steps) on 16 vCPUs (AMD EPYC), summing to 72 min.", "r²SCAN+U relaxation in a fixed cell, 3 runs (276 atoms, 4 k-points, spin-polarised, cell with vacuum): from 14 min (8 steps) to 55 min (31 steps) on 32 vCPUs (AMD EPYC), summing to 84 min.", "r²SCAN+U single point, 6 runs (spin-polarised, cell with vacuum): from 6.8 min (184 atoms, 8 k-points) to 41 min (276 atoms, 8 k-points) on 32 vCPUs, summing to 2.1 h.", "r²SCAN+U single point, 9 runs (spin-polarised): from 29 s (46 atoms, 9 k-points, cell with vacuum) to 5.4 min (92 atoms, 24 k-points, cell with vacuum) on 16 vCPUs (AMD EPYC), summing to 21 min.", "r²SCAN+U single point with band energies, 3 runs (276 atoms, spin-polarised, cell with vacuum): from 46 min to 80 min (both of those: 8 k-points, bands at 11 k-points) on 32 vCPUs (Intel Xeon), summing to 3.1 h.", "r²SCAN+U single point with band energies, 4 runs (spin-polarised): from 29 s (46 atoms, 18 k-points, bands at 1 k-point) to 11 min (92 atoms, 24 k-points, bands at 29 k-points, cell with vacuum) on 16 vCPUs (AMD EPYC), summing to 21 min.", "r²SCAN+U relaxation in a fixed cell, with its SCF unconverged (184 atoms, 4 k-points, spin-polarised, cell with vacuum): 36 min on 32 vCPUs (Intel Xeon).", "r²SCAN+U relaxation in a fixed cell, out of memory (184 atoms, 4 k-points, spin-polarised, cell with vacuum): 25 s on 32 vCPUs (AMD EPYC).", "r²SCAN+U relaxation in a fixed cell (184 atoms, 4 k-points, spin-polarised, cell with vacuum, 16 steps): 5.6 h on 32 vCPUs (Intel Xeon).", "HSE06 single point with band energies (46 atoms, 18 k-points, bands at 5 k-points, spin-polarised): 2.8 min on 32 vCPUs (AMD EPYC).", "HSE06 single point, 2 runs (46 atoms, 9 k-points, spin-polarised, cell with vacuum): 32 to 49 min each on 16 vCPUs (AMD EPYC).", "Together these used 469 vCPU-hours.", "These runs were for 5 cuts of its faces together."]}}